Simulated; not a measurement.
{"film": "amorphous AlN", "gas": "H₂", "bond": "Al–N", "reaction": "Al–N + H₂ → Al–H + H–N", "method": "Plane-wave PAW DFT in VASP 6.6.1, at Γ, in fixed periodic cells with one molecule and no spin. The learned potential PET-MAD, with D3(BJ), proposed paths from each bond's roomiest sides, chose the bonds that DFT repeats, and chose the optimiser's steps. r²SCAN+rVV10 converged every minimum and saddle on its own forces at 400 eV, and relaxed down both sides of each saddle. Vibrations, and the energies that an outcome or a doubt quotes, are also at those settings. The other energies are single points at those structures, at 600 eV and with harder PAW datasets for most non-metals, in r²SCAN+rVV10, r²SCAN, rev-vdW-DF2 and PBE0-D3(BJ), of which the last three may prefer other structures. The top and the products were also tried as a triplet and with opposed spins, in r²SCAN+rVV10.", "cells": "The film is modelled by 6 periodic cells, with no surface, which were chosen from 12 for a low energy and a wide gap. First the learned potential PET-MAD-S 1.6 quenched them from the melt at a median of about 100 K/ps, with springs to keep hot anions from pairing. r²SCAN, in an earlier build of our DFT code, then aged each by keeping whichever of over 100 local disturbances lowered it, and r²SCAN+rVV10 relaxed it to zero stress. This record uses 3 of them, with their atoms relaxed again in VASP.", "atoms_in_a_cell": {"Al": 54, "N": 54}, "check_against_measurements": "These reactions missed our check against the literature, which is thin, and covers only H₂O and H₂ at Si–O, Ge–O, Si–Si and Si–N. With zero-point energies, r²SCAN+rVV10's lowest energies of reaction were 0.5 to 1.6 eV under four measured enthalpies, in silica, a sodium silicate and amorphous silicon, with one sign right. That mean error of 1.1 eV, or 530% of their size, misses both our first mark of 35% and the looser 0.3 eV that replaced it. Looking afterwards, we found each measured value between our lowest and typical ones, so these quickly made cells' most strained bonds are probably weaker than those that such measurements see. Only two of three measured orders were right, as H₂ came out harder to free from silicon than from its nitride. Two barriers met their mark of 25% on average, which says little: H₂'s release from silicon was 36% too high, and SiO₂'s typical barrier for H₂O matched a value that a model only extrapolates from the growth of cracks.", "known_errors": "In 14 such reactions of small molecules, all four functionals put the top too low against CCSD(T), by 0.16 to 0.23 eV on average (12 to 18%). So their agreement doesn't bound the error, and a rate may be 10³ to 10⁴ times too high at 25 °C, though tunnelling would raise the true one. Their energies of reaction were 0.03 to 0.05 eV off (4 to 8%). At 26 bonds in films, none of them a sulphide or selenide, our second DFT code agreed in r²SCAN+rVV10 to about 0.01 eV (1 to 2%). So did a 2×2×2 mesh, but for In₂O₃ and silicon's Si–Si, where it was 0.05 to 0.08 eV higher (3 to 13%). The search can miss the molecule's lowest pose near a bond, which leaves a barrier too low. The rest is by the learned potential. In a cell twice as wide, tops moved by 0.05 eV on average (3%) and products by 0.08 eV (13%), mostly down. The choice of random bonds leaves a typical value unsure by about 0.2 eV (11% of a top, and 27% of an energy of reaction), and a lowest value depends on these cells' few most strained bonds. The search is less sure in a film with a metal. In three of six such cases, twice the effort found a top or products 0.3 to 0.4 eV lower (about half the lowest values' mean size). It moved medians by up to 0.4 eV (45% of their mean size) for H₂O, and by up to 1.9 eV (160%) for HBr in Al₂O₃, so a large molecule's typical values in a dense film mean little.", "definitions": "The molecule H–Y splits across one of the film's bonds M–X, to give M–Y and X–H. Here M is Al, X is N, and Y is the molecule's other H. At a metal, Y usually ends among several cations, of which M is only one and needn't be the nearest, so a film's different bonds can give much the same products. Energies over the free gas include the strain of making room in a cell of fixed volume, which a surface would spare, and which can outweigh the bonds' own energies in a dense film or for a large molecule. The molecule reacts alone, inside the film. A second molecule, a surface, a charge or a radical can lower the barrier greatly. Other reactions, as where H goes to an atom that isn't bonded to M, weren't searched, and may be easier or end lower. These products too may lie lower once they have moved further apart. The top is the path's highest saddle, and the barrier counts from the lowest minimum found before it, which is usually the intact molecule near the bond or bound to M. Its way through the film to that minimum isn't included, and may be the slower step. The potential also proposed other forms of the molecule and of the products near the path's two ends, and the ways between those and the path weren't followed. The energy of reaction is that of the products' lowest form found. Where the film relaxed lower once the gas was taken away, energies count from that. Rates are for one bond, by harmonic transition-state theory, with no tunnelling or back reaction. Only the molecule, M, X and X's own H vibrate, none more softly than 60 cm⁻¹. A prefactor goes with the barrier as given, and so holds the zero-point term. The rate at 1 bar is the rate once there times the chance that a molecule is there, in equilibrium with an ideal gas, and free energies have each gas at 1 bar. The film needn't last at these temperatures.", "search": "The cells have 648 such bonds. The potential searched 24 at random, and 24 more whose tops or products were their cell's lowest in a quicker look at the rest. At the random ones it found a saddle at 10, products that didn't last at 7, the molecule splitting at another bond first at 3, the molecule falling apart once it was put there at 2 and no path at 2. Those counts aren't DFT's.", "summary_eV": {"the lowest top over the free gas": {"r²SCAN+rVV10": 0.75, "r²SCAN": 0.85, "rev-vdW-DF2": 0.84, "PBE0-D3(BJ)": 0.6, "note": "Of the 6 bonds studied, the molecule falls apart from a start with the bond already open at 2. The lowest start from which it falls apart lies about 1.0 eV over the free gas, in r²SCAN+rVV10."}, "the barrier at the bond with the lowest top": {"r²SCAN+rVV10": 0.32, "r²SCAN": 0.31, "rev-vdW-DF2": 0.4, "PBE0-D3(BJ)": 0.34, "note": "Of the 6 bonds studied, the molecule falls apart from a start with the bond already open at 2."}, "the lowest energy of reaction": {"r²SCAN+rVV10": -0.97, "r²SCAN": -0.87, "rev-vdW-DF2": -0.77, "PBE0-D3(BJ)": -1.2, "note": "M and X stay bonded."}, "a typical top over the free gas": {"r²SCAN+rVV10": 2.42, "r²SCAN": 2.52, "rev-vdW-DF2": 2.47, "PBE0-D3(BJ)": 2.23, "note": "It's over 2 bonds. The potential found a path of this reaction's own at only 12 of 24 random bonds. Of the 3 typical bonds studied, the molecule falls apart from a start with the bond already open at 1. M and X stay bonded at 1 of them."}, "a typical barrier": {"note": "None is given at a metal, where it would mostly measure dragging a bound molecule from another cation to a crowded bond."}, "a typical energy of reaction": {"r²SCAN+rVV10": 1.02, "r²SCAN": 1.12, "rev-vdW-DF2": 1.09, "PBE0-D3(BJ)": 0.75, "note": "It's over 3 bonds. The potential found a path of this reaction's own at only 12 of 24 random bonds. M and X stay bonded at 1 of them. A doubt at one of them: With the gas taken from the path's start, the film relaxes to a form 0.19 eV over its first, so energies over the bare film may be too high by as much."}}, "methods_agree_on": {"the sign of the lowest energy of reaction": true, "the sign of a typical energy of reaction": true, "the order of the bonds' tops": true, "the order of their energies of reaction": true}, "bonds": [{"cell": 1, "atoms_M_and_X": [12, 94], "chosen_for": "a low top", "outcome": "With the bond already open, the molecule falls apart. It was let go from a structure that the potential had relaxed with the molecule held together, which is no minimum, and which r²SCAN+rVV10 at 400 eV puts about 1.0 eV over the free gas. ", "over_the_free_gas_and_the_bare_film_eV": {"products": {"r²SCAN+rVV10": 0.01, "r²SCAN": 0.1, "rev-vdW-DF2": 0.24, "PBE0-D3(BJ)": -0.28}}, "r²SCAN+rVV10": {"zero-point_energies_to_add_eV": {"products": 0.25}, "bare_film": {"M's_neighbours_Å": "N 1.86, N 1.94, N 1.95, N 2.09", "X's_neighbours_Å": "Al 1.85, Al 1.91, Al 1.93, Al 2.09", "angles_at_X_from_M_degrees": [107, 107, 130], "distances_Å": {"M–X": 2.09}, "Bader_charges": {"M": 2.39, "X": -2.4}, "gap_at_Γ_eV": {"r²SCAN+rVV10": 2.92, "PBE0-D3(BJ)": 4.45}}, "products": {"distances_Å": {"M–X": 3.32, "M–Y": 1.65, "Y–H": 1.57, "X–H": 1.04}, "Bader_charges": {"M": 2.36, "X": -2.06, "Y": -0.74, "H": 0.38}, "Y's_neighbours_Å": "Al 1.65", "other_bonds_changed": {"made": {"Al–N": 1}}, "gap_at_Γ_eV": {"r²SCAN+rVV10": 3.1, "PBE0-D3(BJ)": 4.63}}, "atoms_about_M_in_the_products_Å": "Al(M) 0.00 0.00 0.00; H(Y) 0.12 1.31 0.99; N 0.72 0.44 -1.62; N -1.82 -0.14 0.33; N 0.34 -1.46 1.24; H(H) 1.66 1.13 1.20; Al -1.30 -0.84 2.02; Al -2.54 -1.21 -0.96; Al 0.15 2.28 -1.90; Al 0.01 -2.98 0.20; Al -2.48 1.28 1.31; N(X) 2.46 1.77 1.36; N -1.67 0.76 2.98; Al 3.36 0.05 -1.02; N 0.67 3.49 -0.58; Al 2.41 2.82 -0.22; Al -0.58 2.17 3.28; Al -0.55 3.98 0.83; N 2.83 -0.72 3.05; Al 1.75 2.71 2.76; Al 3.70 0.57 2.17; N 0.21 3.65 2.45; N 1.07 1.53 4.03; N 4.42 0.12 0.50; N 3.15 4.46 0.22; N 3.20 3.61 3.25; Al 4.18 4.04 1.69", "rates": {"25 °C": {"free_energy_of_reaction_eV": 0.57}, "400 °C": {"free_energy_of_reaction_eV": 1.09}, "900 °C": {"free_energy_of_reaction_eV": 1.79}}}}, {"cell": 1, "atoms_M_and_X": [54, 65], "chosen_for": "being typical", "outcome": "The path has one saddle. M and X stay bonded in the products.", "over_the_free_gas_and_the_bare_film_eV": {"before the top": {"r²SCAN+rVV10": 1.18, "r²SCAN": 1.28, "rev-vdW-DF2": 1.2, "PBE0-D3(BJ)": 0.98}, "top": {"r²SCAN+rVV10": 2.36, "r²SCAN": 2.47, "rev-vdW-DF2": 2.39, "PBE0-D3(BJ)": 2.19}, "products": {"r²SCAN+rVV10": 0.69, "r²SCAN": 0.81, "rev-vdW-DF2": 0.7, "PBE0-D3(BJ)": 0.45}}, "barrier_eV": {"r²SCAN+rVV10": 1.18, "r²SCAN": 1.18, "rev-vdW-DF2": 1.19, "PBE0-D3(BJ)": 1.21}, "r²SCAN+rVV10": {"zero-point_energies_to_add_eV": {"before the top": 0.19, "top": 0.12, "products": 0.25}, "top's_imaginary_wavenumber_with_the_rest_of_the_film_held_per_cm": 570, "bare_film": {"M's_neighbours_Å": "N 1.86, N 1.89, N 1.90, N 1.98", "X's_neighbours_Å": "Al 1.85, Al 1.90, Al 1.92, Al 1.95", "angles_at_X_from_M_degrees": [112, 116, 121], "distances_Å": {"M–X": 1.9}, "Bader_charges": {"M": 2.41, "X": -2.4}, "gap_at_Γ_eV": {"r²SCAN+rVV10": 2.92, "PBE0-D3(BJ)": 4.45}}, "before the top": {"distances_Å": {"M–X": 1.91, "M–Y": 2.03, "Y–H": 0.76, "X–H": 2.6}, "Bader_charges": {"M": 2.42, "X": -2.38, "Y": -0.07, "H": -0.06}, "Y's_neighbours_Å": "H 0.76, Al 2.03", "gap_at_Γ_eV": {"r²SCAN+rVV10": 3.07, "PBE0-D3(BJ)": 4.6}}, "top": {"distances_Å": {"M–X": 2.11, "M–Y": 1.98, "Y–H": 1.08, "X–H": 1.22}, "Bader_charges": {"M": 2.42, "X": -2.08, "Y": -0.5, "H": 0.13}, "gap_at_Γ_eV": {"r²SCAN+rVV10": 3.09, "PBE0-D3(BJ)": 4.61}}, "products": {"distances_Å": {"M–X": 2.05, "M–Y": 1.78, "Y–H": 3.29, "X–H": 1.03}, "Bader_charges": {"M": 2.42, "X": -2.06, "Y": -0.8, "H": 0.38}, "Y's_neighbours_Å": "Al 1.67, Al 1.78", "other_bonds_changed": {"made": {"Al–H(Y)": 1}}, "gap_at_Γ_eV": {"r²SCAN+rVV10": 3.11, "PBE0-D3(BJ)": 4.64}}, "atoms_about_M_at_the_top_Å": "Al(M) 0.00 0.00 0.00; H(H) 0.41 0.41 1.65; N -0.35 0.81 -1.61; N 1.11 -1.51 -0.14; N -1.93 0.01 0.36; H(Y) -0.02 -0.55 1.90; N(X) 0.98 1.40 1.23; Al -1.99 1.39 -1.01; Al -0.77 -0.55 -2.83; Al 0.19 -2.99 0.81; Al 2.50 -1.74 1.18; Al -2.57 0.48 2.07; Al 1.27 0.34 3.15; Al 2.91 1.36 1.18; Al 0.01 2.55 2.31; N 2.85 -0.24 2.28; N -1.70 2.03 2.55; N -0.97 -3.13 2.36; N 0.43 -0.90 4.15; Al 0.57 -2.66 3.39; N 0.80 1.96 3.97", "rates": {"25 °C": {"log10_prefactor_per_s": 13.8, "log10_rate_once_there_per_s": -6.2, "log10_rate_at_1_bar_per_s": -34.4, "its_range_over_the_methods": [-36.2, -31.5], "free_energy_of_reaction_eV": 1.25}, "400 °C": {"log10_prefactor_per_s": 13.3, "log10_rate_once_there_per_s": 4.4, "log10_rate_at_1_bar_per_s": -11.6, "its_range_over_the_methods": [-12.4, -10.3], "free_energy_of_reaction_eV": 1.75}, "900 °C": {"log10_prefactor_per_s": 13.1, "log10_rate_once_there_per_s": 8.0, "log10_rate_at_1_bar_per_s": -3.9, "its_range_over_the_methods": [-4.4, -3.2], "free_energy_of_reaction_eV": 2.42}}}}, {"cell": 2, "atoms_M_and_X": [10, 101], "chosen_for": "being typical", "no_result": "r²SCAN+rVV10 gave no result here. The search hadn't ended after 240 DFT calculations."}, {"cell": 2, "atoms_M_and_X": [40, 107], "chosen_for": "a low top", "outcome": "The path has one saddle.", "over_the_free_gas_and_the_bare_film_eV": {"before the top": {"r²SCAN+rVV10": 0.42, "r²SCAN": 0.54, "rev-vdW-DF2": 0.45, "PBE0-D3(BJ)": 0.26}, "top": {"r²SCAN+rVV10": 0.75, "r²SCAN": 0.85, "rev-vdW-DF2": 0.84, "PBE0-D3(BJ)": 0.6}, "products": {"r²SCAN+rVV10": 0.2, "r²SCAN": 0.29, "rev-vdW-DF2": 0.37, "PBE0-D3(BJ)": -0.06}}, "barrier_eV": {"r²SCAN+rVV10": 0.32, "r²SCAN": 0.31, "rev-vdW-DF2": 0.4, "PBE0-D3(BJ)": 0.34}, "r²SCAN+rVV10": {"zero-point_energies_to_add_eV": {"before the top": 0.13, "top": 0.15, "products": 0.23}, "top's_imaginary_wavenumber_with_the_rest_of_the_film_held_per_cm": 283, "bare_film": {"M's_neighbours_Å": "N 1.83, N 1.92, N 2.00, N 2.04", "X's_neighbours_Å": "Al 1.86, Al 1.88, Al 2.04, Al 2.06", "angles_at_X_from_M_degrees": [87, 114, 116], "distances_Å": {"M–X": 2.04}, "Bader_charges": {"M": 2.39, "X": -2.38}, "gap_at_Γ_eV": {"r²SCAN+rVV10": 2.69, "PBE0-D3(BJ)": 4.21}}, "before the top": {"distances_Å": {"M–X": 2.07, "M–Y": 2.45, "Y–H": 0.75, "X–H": 2.21}, "Bader_charges": {"M": 2.4, "X": -2.36, "Y": -0.04, "H": -0.04}, "Y's_neighbours_Å": "H 0.75", "gap_at_Γ_eV": {"r²SCAN+rVV10": 2.8, "PBE0-D3(BJ)": 4.31}}, "top": {"distances_Å": {"M–X": 2.85, "M–Y": 1.85, "Y–H": 0.85, "X–H": 1.64}, "Bader_charges": {"M": 2.39, "X": -2.24, "Y": -0.33, "H": 0.15}, "gap_at_Γ_eV": {"r²SCAN+rVV10": 2.83, "PBE0-D3(BJ)": 4.35}}, "products": {"distances_Å": {"M–X": 2.87, "M–Y": 1.65, "Y–H": 1.94, "X–H": 1.02}, "Bader_charges": {"M": 2.36, "X": -2.01, "Y": -0.75, "H": 0.35}, "Y's_neighbours_Å": "Al 1.65", "gap_at_Γ_eV": {"r²SCAN+rVV10": 2.88, "PBE0-D3(BJ)": 4.39}}, "atoms_about_M_at_the_top_Å": "Al(M) 0.00 0.00 0.00; N -0.26 -1.74 -0.33; H(Y) 1.56 0.24 0.97; N 0.05 1.55 -1.04; N -0.86 0.71 1.51; H(H) 1.89 0.14 0.19; Al -0.48 2.42 0.66; N(X) 2.54 -0.08 -1.30; Al -1.66 -2.21 0.72; Al 1.79 1.51 -1.81; Al -0.13 -0.33 2.95; Al -0.53 -1.96 -2.19; Al -1.21 1.20 -2.46; N 2.52 -2.39 0.42; Al 2.34 -1.29 -2.64; N 1.62 -1.23 3.26; Al 3.80 -0.94 0.02; Al 3.17 -0.07 3.35; N 4.23 -0.36 1.83; N 5.13 0.56 -0.58; N 4.14 -1.70 -2.96; Al 4.92 -0.10 -2.39", "rates": {"25 °C": {"log10_prefactor_per_s": 12.1, "log10_rate_once_there_per_s": 6.7, "log10_rate_at_1_bar_per_s": -7.5, "its_range_over_the_methods": [-9.3, -5.1], "free_energy_of_reaction_eV": 0.74}, "400 °C": {"log10_prefactor_per_s": 12.2, "log10_rate_once_there_per_s": 9.7, "log10_rate_at_1_bar_per_s": 0.3, "its_range_over_the_methods": [-0.5, 1.4], "free_energy_of_reaction_eV": 1.24}, "900 °C": {"log10_prefactor_per_s": 12.1, "log10_rate_once_there_per_s": 10.7, "log10_rate_at_1_bar_per_s": 3.0, "its_range_over_the_methods": [2.5, 3.6], "free_energy_of_reaction_eV": 1.92}}}}, {"cell": 3, "atoms_M_and_X": [10, 107], "chosen_for": "being typical", "outcome": "The path has one saddle. The products' lowest form is 0.51 eV under the path's own end. M and X are still bonded at the path's end, so any barrier to their parting isn't included.", "over_the_free_gas_and_the_bare_film_eV": {"before the top": {"r²SCAN+rVV10": 1.28, "r²SCAN": 1.39, "rev-vdW-DF2": 1.28, "PBE0-D3(BJ)": 1.07}, "top": {"r²SCAN+rVV10": 2.47, "r²SCAN": 2.57, "rev-vdW-DF2": 2.55, "PBE0-D3(BJ)": 2.27}, "products": {"r²SCAN+rVV10": 0.93, "r²SCAN": 1.03, "rev-vdW-DF2": 0.98, "PBE0-D3(BJ)": 0.69}}, "barrier_eV": {"r²SCAN+rVV10": 1.19, "r²SCAN": 1.18, "rev-vdW-DF2": 1.27, "PBE0-D3(BJ)": 1.2}, "r²SCAN+rVV10": {"zero-point_energies_to_add_eV": {"before the top": 0.18, "top": 0.16, "products": 0.28}, "top's_imaginary_wavenumber_with_the_rest_of_the_film_held_per_cm": 168, "bare_film": {"M's_neighbours_Å": "N 1.86, N 1.88, N 1.91, N 1.97", "X's_neighbours_Å": "Al 1.91, Al 1.91, Al 1.97, Al 1.99", "angles_at_X_from_M_degrees": [89, 107, 112], "distances_Å": {"M–X": 1.97}, "Bader_charges": {"M": 2.41, "X": -2.39}, "gap_at_Γ_eV": {"r²SCAN+rVV10": 2.61, "PBE0-D3(BJ)": 4.14}}, "before the top": {"distances_Å": {"M–X": 1.99, "M–Y": 2.69, "Y–H": 0.75, "X–H": 2.51}, "Bader_charges": {"M": 2.41, "X": -2.38, "Y": -0.03, "H": -0.08}, "Y's_neighbours_Å": "H 0.75", "gap_at_Γ_eV": {"r²SCAN+rVV10": 2.69, "PBE0-D3(BJ)": 4.21}}, "top": {"distances_Å": {"M–X": 2.02, "M–Y": 2.69, "Y–H": 1.06, "X–H": 1.17}, "Bader_charges": {"M": 2.41, "X": -2.13, "Y": -0.6, "H": 0.25}, "other_bonds_changed": {"made": {"Al–H(Y)": 1}}, "gap_at_Γ_eV": {"r²SCAN+rVV10": 2.69, "PBE0-D3(BJ)": 4.22}}, "products": {"distances_Å": {"M–X": 3.01, "M–Y": 1.66, "Y–H": 3.14, "X–H": 1.03}, "Bader_charges": {"M": 2.39, "X": -1.96, "Y": -0.82, "H": 0.32}, "Y's_neighbours_Å": "Al 1.66, Al 1.80", "other_bonds_changed": {"made": {"Al–H(Y)": 1}}, "gap_at_Γ_eV": {"r²SCAN+rVV10": 2.72, "PBE0-D3(BJ)": 4.24}}, "atoms_about_M_at_the_top_Å": "Al(M) 0.00 0.00 0.00; N -0.23 -0.93 1.62; N 0.20 -1.41 -1.23; N 1.18 1.37 -0.52; N(X) -1.49 1.37 -0.09; H(H) -1.31 1.21 -1.23; H(Y) -1.11 0.97 -2.25; Al -0.22 2.74 -0.71; Al -2.01 -1.54 1.46; Al 2.44 0.65 -1.60; Al -2.31 1.68 1.59; Al -2.87 0.57 -1.83; N -2.95 -0.03 1.94; N -2.48 -1.04 -2.88; N -0.54 3.68 -2.28; Al -1.51 2.48 -3.34; Al -1.20 -0.71 -4.30; N -0.75 1.10 -4.39; N -3.25 2.07 -2.86", "rates": {"25 °C": {"log10_prefactor_per_s": 13.0, "log10_rate_once_there_per_s": -7.2, "log10_rate_at_1_bar_per_s": -36.9, "its_range_over_the_methods": [-38.6, -33.6], "free_energy_of_reaction_eV": 1.51}, "400 °C": {"log10_prefactor_per_s": 12.7, "log10_rate_once_there_per_s": 3.8, "log10_rate_at_1_bar_per_s": -12.9, "its_range_over_the_methods": [-13.6, -11.4], "free_energy_of_reaction_eV": 2.03}, "900 °C": {"log10_prefactor_per_s": 12.5, "log10_rate_once_there_per_s": 7.4, "log10_rate_at_1_bar_per_s": -4.8, "its_range_over_the_methods": [-5.2, -3.9], "free_energy_of_reaction_eV": 2.73}}}}, {"cell": 3, "atoms_M_and_X": [42, 69], "chosen_for": "low products", "outcome": "The path has one saddle. The barrier counts from another minimum of the molecule's, which lies 0.09 eV under the path's start. The products' lowest form is 1.17 eV under the path's own end. M and X stay bonded in the products.", "over_the_free_gas_and_the_bare_film_eV": {"before the top": {"r²SCAN+rVV10": 1.23, "r²SCAN": 1.34, "rev-vdW-DF2": 1.23, "PBE0-D3(BJ)": 1.01}, "top": {"r²SCAN+rVV10": 1.69, "r²SCAN": 1.79, "rev-vdW-DF2": 1.77, "PBE0-D3(BJ)": 1.53}, "products": {"r²SCAN+rVV10": -0.97, "r²SCAN": -0.87, "rev-vdW-DF2": -0.77, "PBE0-D3(BJ)": -1.2}}, "barrier_eV": {"r²SCAN+rVV10": 0.46, "r²SCAN": 0.45, "rev-vdW-DF2": 0.54, "PBE0-D3(BJ)": 0.52}, "r²SCAN+rVV10": {"zero-point_energies_to_add_eV": {"before the top": 0.2, "top": 0.21, "products": 0.27}, "top's_imaginary_wavenumber_with_the_rest_of_the_film_held_per_cm": 522, "bare_film": {"M's_neighbours_Å": "N 1.79, N 1.90, N 1.92, N 1.93", "X's_neighbours_Å": "Al 1.79, Al 1.81, Al 1.83", "angles_at_X_from_M_degrees": [107, 136], "distances_Å": {"M–X": 1.79}, "Bader_charges": {"M": 2.4, "X": -2.33}, "gap_at_Γ_eV": {"r²SCAN+rVV10": 2.61, "PBE0-D3(BJ)": 4.14}}, "before the top": {"distances_Å": {"M–X": 1.79, "M–Y": 2.58, "Y–H": 0.75, "X–H": 3.8}, "Bader_charges": {"M": 2.4, "X": -2.32, "Y": -0.14, "H": 0.02}, "Y's_neighbours_Å": "H 0.75", "gap_at_Γ_eV": {"r²SCAN+rVV10": 2.7, "PBE0-D3(BJ)": 4.22}}, "top": {"distances_Å": {"M–X": 1.8, "M–Y": 1.93, "Y–H": 0.79, "X–H": 2.21}, "Bader_charges": {"M": 2.42, "X": -2.29, "Y": 0.08, "H": -0.29}, "gap_at_Γ_eV": {"r²SCAN+rVV10": 2.85, "PBE0-D3(BJ)": 4.38}}, "products": {"distances_Å": {"M–X": 1.93, "M–Y": 1.73, "Y–H": 3.15, "X–H": 1.03}, "Bader_charges": {"M": 2.42, "X": -1.99, "Y": -0.82, "H": 0.36}, "Y's_neighbours_Å": "Al 1.58, Al 1.73", "other_bonds_changed": {"made": {"Al–H(Y)": 1}, "parted": {"Al–N": 1}}, "gap_at_Γ_eV": {"r²SCAN+rVV10": 2.87, "PBE0-D3(BJ)": 4.41}}, "atoms_about_M_at_the_top_Å": "Al(M) 0.00 0.00 0.00; H(H) 0.85 1.01 -1.22; N(X) -1.02 -0.14 -1.48; N -0.68 -1.06 1.36; N -0.29 1.73 0.77; H(Y) 1.53 0.73 -0.93; N 1.73 -1.01 -0.11; Al 0.70 -2.39 0.75; Al -1.61 0.96 1.82; Al -0.60 -1.77 -2.12; Al -0.28 3.14 -0.62; Al 2.33 -1.22 -1.92; Al 3.00 -0.49 1.19; Al -1.33 1.15 -2.75; N 2.41 1.13 1.90; Al 1.74 1.71 -2.54; N -1.77 2.66 -1.66; N 1.49 3.19 -1.42; N 3.24 0.45 -2.34; N 0.26 1.26 -3.82; N -1.94 -2.01 -3.60", "rates": {"25 °C": {"log10_prefactor_per_s": 12.6, "log10_rate_once_there_per_s": 4.8, "log10_rate_at_1_bar_per_s": -24.6, "its_range_over_the_methods": [-26.3, -21.9], "free_energy_of_reaction_eV": -0.38}, "400 °C": {"log10_prefactor_per_s": 12.8, "log10_rate_once_there_per_s": 9.3, "log10_rate_at_1_bar_per_s": -7.3, "its_range_over_the_methods": [-8.1, -6.2], "free_energy_of_reaction_eV": 0.14}, "900 °C": {"log10_prefactor_per_s": 12.8, "log10_rate_once_there_per_s": 10.8, "log10_rate_at_1_bar_per_s": -1.5, "its_range_over_the_methods": [-1.9, -0.8], "free_energy_of_reaction_eV": 0.84}}}}, {"cell": 3, "atoms_M_and_X": [54, 62], "chosen_for": "being typical", "outcome": "With the bond already open, the molecule falls apart. It was let go from a structure that the potential had relaxed with the molecule held together, which is no minimum, and which r²SCAN+rVV10 at 400 eV puts about 2.9 eV over the free gas. ", "over_the_free_gas_and_the_bare_film_eV": {"products": {"r²SCAN+rVV10": 1.43, "r²SCAN": 1.51, "rev-vdW-DF2": 1.59, "PBE0-D3(BJ)": 1.11}}, "r²SCAN+rVV10": {"zero-point_energies_to_add_eV": {"products": 0.3}, "bare_film": {"M's_neighbours_Å": "N 1.85, N 1.86, N 2.00, N 2.06", "X's_neighbours_Å": "Al 1.96, Al 2.06, Al 2.07, Al 2.10, Al 2.22", "angles_at_X_from_M_degrees": [90, 96, 110, 154], "distances_Å": {"M–X": 2.06}, "Bader_charges": {"M": 2.39, "X": -2.44}, "gap_at_Γ_eV": {"r²SCAN+rVV10": 2.61, "PBE0-D3(BJ)": 4.14}}, "products": {"distances_Å": {"M–X": 3.08, "M–Y": 1.66, "Y–H": 1.69, "X–H": 1.02}, "Bader_charges": {"M": 2.35, "X": -2.01, "Y": -0.78, "H": 0.36}, "Y's_neighbours_Å": "Al 1.66, Al 2.01", "other_bonds_changed": {"made": {"Al–N": 1}, "parted": {"Al–N(X)": 1}}, "gap_at_Γ_eV": {"r²SCAN+rVV10": 2.93, "PBE0-D3(BJ)": 4.41}}, "atoms_about_M_in_the_products_Å": "Al(M) 0.00 0.00 0.00; H(Y) -1.36 -0.70 0.65; N 0.20 1.69 0.66; N 0.25 -0.09 -1.83; N 0.75 -0.72 1.64; H(H) -2.18 -0.38 -0.79; Al -0.30 0.77 2.26; Al 0.79 -1.87 -1.60; Al 0.07 -2.46 1.39; N -0.45 -2.79 -0.42; Al 2.54 -0.72 1.18; N 2.28 -1.73 -0.49; Al 1.43 1.26 -2.31; N(X) -3.04 0.07 -0.49; Al -1.04 -0.15 -3.25; Al -3.16 -0.27 1.42; N -1.98 0.29 2.85; Al -3.06 1.71 -1.37; Al -2.08 -2.89 -1.33; N -1.71 -1.86 -2.86; N -2.28 1.20 -3.01; N -1.20 -2.77 2.81; Al -4.31 -0.95 -1.37; N -3.83 -2.69 -1.04; N -4.41 1.09 1.84; N -4.93 1.98 -1.02; Al -5.61 0.95 0.42; N -5.79 -0.77 -0.29", "rates": {"25 °C": {"free_energy_of_reaction_eV": 2.05}, "400 °C": {"free_energy_of_reaction_eV": 2.58}, "900 °C": {"free_energy_of_reaction_eV": 3.31}}}, "doubts": ["Some of these results are doubtful; see the notes after them."], "notes_on_the_results": {"doubts": ["With the gas taken from the path's start, the film relaxes to a form 0.19 eV over its first, so energies over the bare film may be too high by as much."]}}], "run_times": ["r²SCAN+rVV10 relaxation of the film alone, in VASP, 3 runs (108 atoms): 117 to 207 s each on 16 vCPUs (Intel Xeon).", "a search for the reaction's paths with the learned potential PET-MAD and D3(BJ), 3 runs (110 atoms): 3,804 to 5,992 s each on 8 vCPUs (Intel Xeon).", "r²SCAN+rVV10 search for the saddle and its two sides, in VASP, with the learned potential PET-MAD choosing the steps, 7 runs (110 atoms): 325 to 10,578 s each on 16 vCPUs (AMD EPYC).", "r²SCAN+rVV10 relaxation of the products, in VASP, with the learned potential PET-MAD choosing the steps, 7 runs (110 atoms): 144 to 214 s each on 16 vCPUs (AMD EPYC, Intel Xeon).", "single points in r²SCAN+rVV10, then rev-vdW-DF2, then r²SCAN, then PBE0-D3(BJ), in VASP, 18 runs (2 to 110 atoms): 162 to 1,197 s each on 16 vCPUs (AMD EPYC, Intel Xeon).", "r²SCAN+rVV10 vibrations of the reacting atoms, by finite differences, in VASP, 20 runs (108 to 110 atoms): 340 to 1,267 s each on 16 vCPUs (AMD EPYC, Intel Xeon).", "r²SCAN+rVV10 single points with no spin, opposed spins and as a triplet, in VASP, 10 runs (110 atoms): 337 to 961 s each on 16 vCPUs (AMD EPYC, Intel Xeon).", "r²SCAN+rVV10 relaxation of the film once the gas is taken out, in VASP, with the learned potential PET-MAD choosing the steps, 6 runs (108 atoms): 116 to 383 s each on 16 vCPUs (AMD EPYC, Intel Xeon).", "r²SCAN+rVV10 relaxation and vibrations of the free gas, in VASP (2 atoms): 198 s on 16 vCPUs (AMD EPYC)."]}